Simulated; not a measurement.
{"formula": "Ba5Ga2Al3Pb", "space_group": "P-6m2", "property": "electric field gradients and quadrupole couplings", "method": {"name": "r²SCAN", "program": "dft", "known_error": "In our tests on 74 crystals, 83 quadrupole couplings of various elements lay typically 10% from the measured ones, and within 25% four times in five, though small ones can be far off."}, "notes": ["The gradients are for atoms at rest. Vzz is the tensor's principal value of largest size. A coupling is the size of eQVzz/h, for the isotope's tabulated quadrupole moment Q (Stone, IAEA, INDC(NDS)-0833, 2021). A site's number counts its element's sites in the structure's order.", "Spin–orbit coupling is left out, which can move the gradients at and beside Pb. In our tests it moved some heavy elements' by next to nothing, and Bi's in Bi₂Se₃ by over half.", "At Ba1, Ba2, Ba3, Ga and Pb, a coarser mesh of k-points may change the gradient by up to a quarter, or by 0.04 × 10²¹ V/m² where it is small.", "We haven't compared a gradient at Pb with measurement, so the known error doesn't cover it."], "caution": "Some of these results are doubtful; see the notes after them.", "values": {"sites": {"Ba1": {"Vzz_1e21_V_per_m2": -2.11, "asymmetry": 0.0, "isotope": "137Ba", "quadrupole_coupling_size_MHz": 12.1, "highest_NQR_line_MHz": 6.03}, "Ba2": {"Vzz_1e21_V_per_m2": 0.7, "asymmetry": 0.0, "isotope": "137Ba", "quadrupole_coupling_size_MHz": 4.02, "highest_NQR_line_MHz": 2.01}, "Ba3": {"Vzz_1e21_V_per_m2": -5.44, "asymmetry": 0.0, "isotope": "137Ba", "quadrupole_coupling_size_MHz": 31.0, "highest_NQR_line_MHz": 15.5}, "Ga": {"Vzz_1e21_V_per_m2": -2.37, "asymmetry": 0.0, "isotope": "69Ga", "quadrupole_coupling_size_MHz": 9.81, "highest_NQR_line_MHz": 4.91}, "Al": {"Vzz_1e21_V_per_m2": -1.12, "asymmetry": 0.58, "Vzz_axis": "along c", "isotope": "27Al", "quadrupole_coupling_size_MHz": 3.97, "highest_NQR_line_MHz": 1.12}, "Pb": {"Vzz_1e21_V_per_m2": 4.82, "asymmetry": 0.0}}}, "structure": {"cell": {"a": 6.001, "c": 11.22}, "sites": [["Ba", "1a", 0, 0, 0], ["Ba", "2h", "1/3", "2/3", 0.3271], ["Ba", "2i", "2/3", "1/3", 0.2033], ["Ga", "2g", 0, 0, 0.323], ["Al", "3k", 0.8257, 0.1743, 0.5], ["Pb", "1c", "1/3", "2/3", 0]], "relaxed_in": "r²SCAN", "starting_structure": "a calculated one from the Open Quantum Materials Database"}, "ground_state": {"method": "r²SCAN", "program": "dft", "energy_above_hull_meV_per_atom": 0, "magnetic_order": "none"}, "notes_on_the_results": {"notes": ["At Al, a coarser mesh of k-points changes the gradient by 7%.", "By Löwdin's projections, Al's p orbital along the axis of Vzz holds 0.74 electrons, and the two across it 0.68 each on average. These counts move charge from anions to cations, so they compare only between sites with like neighbours, and to about 0.03 electron. In our tests an imbalance of under 0.2 electron followed the gradient poorly."]}, "run_times": {"this_property": ["r²SCAN single point with electric field gradients (11 atoms, 726 k-points): 19 s on 16 vCPUs (Intel Xeon).", "r²SCAN single point with electric field gradients (11 atoms, 320 k-points): 34 s on 4 vCPUs (Intel Xeon).", "r²SCAN single point (11 atoms, 320 k-points): 44 s on 4 vCPUs (Intel Xeon).", "Together these used 10 vCPU-minutes."]}}